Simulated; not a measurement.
{"material": "amorphous Ge₃₁Ti₃₁Si₁₉Te₁₉ oxide", "family": "optical oxide films and glasses", "design": {"base": "Ge", "second": "Te", "second_percent": 19, "third": "Si", "third_percent": 19, "fourth": "Ti", "fourth_percent": 31}, "nominal_atomic_percent": {"Ge": 10.33, "O": 66.67, "Si": 6.33, "Te": 6.33, "Ti": 10.33}, "method": "One cell of this glass, which learned potentials quenched from the melt and DFT then relaxed. One cell's values scatter about the glass's. Springs kept the hot anions from pairing. So fast a quench leaves more disorder than a real glass has, and the composition may really crystallise or unmix. VASP then calculated the cells in r²SCAN+rVV10 at one k-point, without spin. A cell counts as relaxed if no force is over 0.15 eV/Å. A learned potential proposes how the ions follow a strain or a field, and directions in which it slides are pinned. That can leave one cell's modulus a fifth too high. The moduli are Voigt's averages, an upper bound. Neighbours are counted within 1.32 times the cation's usual distance to its three nearest anions, and their means are over the cations. The mean bond length averages each kind of bond's median. The formation energy is from the elements' crystals and molecules, whose runs had their own cutoff and k-meshes, with no correction. The electrons' responses are plain r²SCAN's. The spectrum is of independent electrons on a finer mesh, with the empty bands raised by HSE06's shift. Tauc's line is fitted where α is 30,000 to 200,000 per cm, and no gap is given where it ends well below the cells' lowest transitions. The index is at 633 nm, from ε∞ in a finite field, with that spectrum's dispersion.", "check_against_measurements": {"summary": "Against measurements on dense films and bulk glasses of oxides and oxynitrides, this method's mean error, and its root-mean-square error in a change, were: density 1% low and 5% (45 cases); Young's modulus 18% low and 21% (29 cases); index 1% high and 3% (34 cases); dielectric constant κ 3% low and 37% (76 cases); Tauc gap 13% low and 23% (31 cases, and 1 with no value). Over amorphous materials of all sorts, they were 1% high and 2% for 50 bond lengths, and 1% high and 13% for 53 coordination numbers. No formation energy or thermal conductivity was compared.", "properties": {"density": {"bar": "met", "least_change_taken_as_resolved": "12%"}, "Young's modulus": {"bar": "missed, with an error in a change of 21% (23% among films), against a bar of 11% and 64% for predicting no change", "least_change_taken_as_resolved": "26%"}, "refractive index": {"bar": "missed, with an error in a change of 4.1% among films, against a bar of 3.5% and 19% for predicting no change", "least_change_taken_as_resolved": "7%"}, "dielectric constant κ": {"bar": "missed, with an error in a change of 37% (45% among films), against a bar of 15% and 90% for predicting no change", "least_change_taken_as_resolved": "57%"}, "Tauc gap": {"bar": "missed, with an error in a change of 23%, against a bar of 9% and 39% for predicting no change", "least_change_taken_as_resolved": "26%"}, "mean bond length": {"bar": "missed, with an error in a change of 2.7% among films, against a bar of 2% and 22% for predicting no change", "least_change_taken_as_resolved": "4%"}, "mean coordination number": {"bar": "missed, with an error in a change of 13% (15% among films), against a bar of 10% and 69% for predicting no change", "least_change_taken_as_resolved": "17%"}}}, "atoms_in_the_cell": {"Ge": 10, "O": 66, "Si": 6, "Te": 7, "Ti": 10}, "density_g_per_cm3": 3.828, "youngs_modulus_gpa": 53.077, "mean_coordination": 4.303, "mean_bond_length_angstrom": 1.807, "formation_energy_ev_per_atom": -2.26, "bulk_modulus_gpa": 33.146, "shear_modulus_gpa": 21.522, "failures": [], "structure_from_the_learned_potential": {"cubic_cell_side_angstrom": 11.29, "positions_angstrom": {"Ge": [[5.94, 2.081, 11.157], [11.244, 9.724, 11.264], [1.143, 1.162, 9.907], [2.265, 2.659, 5.327], [0.639, 4.11, 11.015], [2.048, 4.776, 7.008], [8.663, 3.967, 0.071], [4.59, 0.4, 2.169], [0.43, 2.63, 2.787], [1.992, 10.051, 2.559]], "O": [[10.314, 10.482, 5.708], [9.585, 3.027, 1.452], [8.235, 10.578, 7.746], [6.527, 6.294, 3.106], [9.771, 4.182, 7.494], [0.261, 2.677, 10.093], [9.122, 5.008, 3.692], [7.634, 7.33, 5.33], [2.671, 3.955, 8.536], [3.022, 5.996, 2.071], [5.565, 0.551, 10.369], [0.682, 5.664, 6.276], [7.277, 8.247, 1.65], [1.375, 0.55, 8.301], [9.46, 7.651, 3.181], [5.007, 1.922, 1.401], [5.292, 0.252, 3.732], [1.0, 3.768, 1.485], [2.473, 7.26, 5.159], [11.248, 1.098, 2.036], [8.56, 1.258, 3.095], [6.925, 3.631, 3.088], [7.266, 7.57, 10.256], [9.712, 6.351, 8.91], [7.797, 5.142, 1.061], [5.287, 4.77, 1.282], [0.064, 8.138, 5.424], [6.213, 10.887, 5.982], [2.908, 8.559, 2.666], [0.736, 10.136, 3.736], [6.32, 8.502, 7.568], [1.027, 5.534, 10.017], [9.808, 9.766, 0.929], [0.937, 3.112, 6.445], [1.984, 2.681, 3.598], [1.592, 10.12, 6.282], [0.504, 6.173, 3.71], [2.961, 7.276, 10.806], [5.225, 3.174, 10.044], [10.283, 4.812, 11.151], [10.051, 1.428, 7.252], [7.61, 2.384, 0.208], [2.722, 1.533, 10.53], [0.605, 6.936, 0.955], [8.234, 4.181, 9.667], [5.089, 9.202, 10.21], [4.066, 10.117, 7.483], [7.501, 5.609, 7.6], [9.496, 7.203, 0.258], [7.011, 9.468, 3.874], [2.887, 1.085, 5.599], [10.625, 2.928, 4.116], [4.992, 6.592, 5.884], [8.523, 2.907, 5.486], [1.441, 9.525, 0.935], [11.277, 8.543, 9.994], [4.551, 9.165, 4.787], [5.188, 10.355, 1.233], [4.877, 6.248, 9.426], [3.149, 4.143, 5.736], [7.449, 10.222, 11.014], [2.91, 4.318, 11.089], [2.852, 0.253, 2.351], [11.282, 0.076, 10.635], [3.939, 1.437, 7.986], [2.605, 6.282, 7.871]], "Si": [[6.649, 4.952, 2.211], [0.419, 9.716, 5.282], [0.902, 6.797, 5.16], [5.866, 10.395, 11.044], [8.785, 5.103, 8.437], [5.796, 10.242, 4.561]], "Te": [[9.361, 1.063, 1.43], [10.027, 10.848, 7.588], [10.245, 6.046, 2.55], [4.164, 7.331, 4.336], [5.975, 10.331, 7.781], [3.454, 4.218, 1.621], [5.51, 7.347, 10.824]], "Ti": [[8.605, 3.161, 3.752], [6.627, 6.921, 6.701], [7.645, 7.779, 3.515], [8.297, 8.614, 0.325], [2.981, 5.845, 9.541], [3.678, 2.541, 9.275], [10.201, 2.958, 6.298], [2.221, 7.474, 1.154], [10.73, 6.77, 10.347], [2.757, 0.047, 7.127]]}}, "structure_relaxed_by_dft": {"cubic_cell_side_angstrom": 11.296, "positions_angstrom": {"Ge": [[5.951, 2.094, 11.151], [11.268, 9.718, 11.244], [1.173, 1.186, 9.914], [2.29, 2.647, 5.339], [0.71, 4.155, 11.034], [2.055, 4.77, 7.005], [8.708, 3.962, 0.058], [4.579, 0.416, 2.15], [0.453, 2.618, 2.783], [1.966, 10.075, 2.57]], "O": [[10.29, 10.494, 5.715], [9.617, 3.009, 1.434], [8.225, 10.721, 7.704], [6.568, 6.213, 3.139], [9.721, 4.217, 7.409], [0.291, 2.692, 10.147], [9.143, 4.922, 3.685], [7.767, 7.272, 5.39], [2.685, 3.956, 8.544], [3.042, 6.011, 2.092], [5.578, 0.549, 10.381], [0.69, 5.695, 6.311], [7.297, 8.261, 1.716], [1.403, 0.599, 8.292], [9.437, 7.58, 3.198], [4.997, 1.941, 1.38], [5.318, 0.286, 3.703], [1.013, 3.802, 1.523], [2.482, 7.207, 5.13], [0.0, 1.094, 1.987], [8.615, 1.189, 3.016], [6.938, 3.557, 3.044], [7.271, 7.569, 10.325], [9.696, 6.348, 8.905], [7.81, 5.127, 1.047], [5.276, 4.768, 1.286], [0.07, 8.15, 5.385], [6.113, 10.948, 6.001], [2.857, 8.563, 2.702], [0.714, 10.197, 3.752], [6.401, 8.586, 7.546], [1.028, 5.552, 9.946], [9.839, 9.782, 0.925], [0.95, 3.136, 6.44], [2.006, 2.669, 3.605], [1.557, 10.126, 6.313], [0.471, 6.131, 3.727], [2.964, 7.291, 10.821], [5.219, 3.195, 10.045], [10.328, 4.827, 11.156], [10.118, 1.459, 7.257], [7.625, 2.391, 0.19], [2.769, 1.547, 10.519], [0.623, 6.86, 0.929], [8.286, 4.145, 9.651], [5.125, 9.192, 10.212], [4.057, 10.093, 7.571], [7.438, 5.627, 7.654], [9.523, 7.227, 0.259], [6.713, 9.261, 3.997], [2.888, 1.055, 5.599], [10.641, 2.865, 4.121], [5.026, 6.779, 5.858], [8.526, 2.807, 5.453], [1.433, 9.499, 0.948], [0.018, 8.53, 9.979], [4.273, 9.354, 4.844], [5.157, 10.35, 1.23], [4.89, 6.271, 9.466], [3.176, 4.137, 5.742], [7.459, 10.229, 11.083], [2.85, 4.359, 11.131], [2.838, 0.265, 2.334], [0.032, 0.065, 10.616], [3.99, 1.421, 7.945], [2.677, 6.28, 7.851]], "Si": [[6.664, 4.898, 2.194], [0.395, 9.734, 5.288], [0.898, 6.794, 5.154], [5.871, 10.397, 11.062], [8.765, 5.102, 8.418], [5.639, 10.275, 4.608]], "Te": [[9.424, 1.052, 1.355], [10.023, 10.894, 7.578], [10.233, 5.997, 2.564], [4.142, 7.501, 4.329], [5.959, 10.385, 7.797], [3.446, 4.239, 1.648], [5.511, 7.362, 10.867]], "Ti": [[8.609, 3.066, 3.721], [6.656, 6.976, 6.71], [7.609, 7.698, 3.569], [8.308, 8.616, 0.373], [2.992, 5.863, 9.53], [3.707, 2.529, 9.23], [10.206, 2.964, 6.258], [2.21, 7.468, 1.152], [10.735, 6.76, 10.331], [2.76, 0.018, 7.134]]}}, "run_times": ["melt and quench on the learned potential PET-MAD-S 1.6 (with VASP's single points, to correct its pressure), 6 runs (96 to 102 atoms): 12,506 to 14,632 s each on 4 vCPUs (AMD EPYC).", "r²SCAN+rVV10 relaxation in VASP, 6 runs (96 to 102 atoms): 1,491 to 5,481 s each on 16 vCPUs (AMD EPYC, Intel Xeon).", "r²SCAN response to a field in VASP, 4 runs (96 to 99 atoms): 1,585 to 4,109 s each on 16 vCPUs (AMD EPYC).", "r²SCAN response to a field in VASP (again, by damped steps, as the Born charges had missed their sum rule), 3 runs (96 to 99 atoms): 2,391 to 2,800 s each on 16 vCPUs (AMD EPYC).", "r²SCAN+rVV10 force constants in VASP, 4 runs (96 to 99 atoms): 1,259 to 1,741 s each on 16 vCPUs (AMD EPYC, Intel Xeon).", "r²SCAN+rVV10 elastic constants in VASP, 6 runs (96 to 102 atoms): 1,751 to 3,783 s each on 16 vCPUs (AMD EPYC).", "HSE06 levels in VASP, 4 runs (96 to 99 atoms): 239 to 346 s each on 16 vCPUs (AMD EPYC, Intel Xeon).", "r²SCAN optical spectrum in VASP, 4 runs (96 to 99 atoms): 642 to 2,001 s each on 16 vCPUs (AMD EPYC)."]}